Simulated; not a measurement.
{"formula": "Ba2P2TeO9", "space_group": "P-1", "property": "Seebeck coefficient against doping and temperature", "of": {"carriers": "electrons"}, "method": {"name": "Boltzmann equation at a constant relaxation time, on r²SCAN's bands with spin–orbit coupling", "program": "The DFT code and BoltzTraP2 26.3.1", "known_error": "In our only tests with gaps over 1 eV in r²SCAN, on three oxides and TiCoSb, whose gaps reach 2.2 eV, it fell short of all 14 measured coefficients, typically by a third. Our checks add no k-points between the lines that a note describes, so a value can occasionally be off by several times what they show, above all where many bands cross near an edge, as in a supercell."}, "notes": ["Each mass is that of one parabolic band with as many electrons and the same conductivity or Seebeck coefficient.", "While one sign of carrier conducts, the coefficient depends on how the relaxation time changes with energy, and not on its length. The second set of values has scattering in proportion to the density of states, which in doped crystals missed measurements by more, nearly always falling short, and sometimes had the wrong sign.", "The highest power factor is sought among the dopings of 10¹⁷ to 10²¹ per cm³ that give the coefficient the carriers' own sign, and leave the Fermi level within 0.5 eV of the gap.", "Doping only moves the Fermi level in the static crystal's bands, which is crude at 10²¹ per cm³. Phonon drag and polarons are left out, and whether the crystal can be so doped or so heated isn't calculated.", "The remaining notes are on the crystal's structure and ground state.", "The gap in r²SCAN is typically 20 to 30% too narrow, by our tests."], "caution": "Some of these results are doubtful; see the notes after them.", "values": {"net_doping_per_cm3": [1e+18, 1e+19, 1e+20, 1e+21], "seebeck_coefficient_microvolt_per_K": {"300 K": [-604, -406, -210, -42], "600 K": [-664, -465, -267, -72], "900 K": [-690, -491, -292, -87]}, "seebeck_coefficient_with_scattering_by_density_of_states_microvolt_per_K": {"300 K": [-587, -389, -197, -30], "600 K": [-648, -450, -252, -53], "900 K": [-673, -475, -276, -68]}, "seebeck_coefficient_by_axis_microvolt_per_K": {"best conducting": {"300 K": [-605, -407, -210, -40], "600 K": [-662, -464, -265, -68], "900 K": [-686, -488, -289, -83]}, "second": {"300 K": [-606, -408, -212, -45], "600 K": [-668, -469, -271, -78], "900 K": [-695, -497, -298, -93]}, "third": {"300 K": [-517, -318, -118, 11], "600 K": [-578, -380, -182, -79], "900 K": [-641, -443, -250, -135]}}, "conductivity_over_relaxation_time_1e18_per_ohm_m_s": {"300 K": [0.015, 0.15, 1.4, 12], "600 K": [0.013, 0.13, 1.3, 11], "900 K": [0.012, 0.12, 1.1, 9.4]}, "conductivity_over_relaxation_time_by_axis_1e18_per_ohm_m_s": {"best conducting": {"300 K": [0.028, 0.28, 2.8, 23], "600 K": [0.025, 0.25, 2.5, 20], "900 K": [0.022, 0.22, 2.2, 17]}, "second": {"300 K": [0.015, 0.15, 1.5, 13], "600 K": [0.014, 0.14, 1.4, 12], "900 K": [0.013, 0.13, 1.3, 11]}, "third": {"300 K": [0.00051, 0.0049, 0.037, 0.045], "600 K": [0.00022, 0.0022, 0.019, 0.06], "900 K": [0.00014, 0.0014, 0.013, 0.074]}}, "fermi_level_above_the_conduction_band_bottom_eV": {"300 K": [-0.12, -0.06, 0.0, 0.15], "600 K": [-0.29, -0.17, -0.05, 0.15], "900 K": [-0.48, -0.3, -0.11, 0.13]}, "conductivity_mass_in_electron_masses": {"300 K": [1.9, 1.9, 2.0, 2.3], "600 K": [2.1, 2.1, 2.1, 2.6], "900 K": [2.4, 2.4, 2.5, 3.0]}, "seebeck_mass_in_electron_masses": {"300 K": [2.4, 2.4, 2.3, 1.4], "600 K": [1.9, 1.9, 1.8, 1.2], "900 K": [1.5, 1.5, 1.5, 1.0]}, "highest_power_factor_over_relaxation_time_1e10_W_per_m_K2_s": {"300 K": 6.7, "600 K": 11, "900 K": 13}, "doping_at_that_power_factor_per_cm3": {"300 K": 2e+20, "600 K": 3e+20, "900 K": 3e+20}, "seebeck_coefficient_at_that_power_factor_microvolt_per_K": {"300 K": -169, "600 K": -178, "900 K": -188}, "gap_of_these_bands_eV": 4.12}, "structure": {"cell": {"a": 6.955, "b": 7.407, "c": 8.934, "alpha": 76.84, "beta": 80.1, "gamma": 75.66}, "sites": [["Ba", "2i", 0.1027, 0.3834, 0.2434], ["Ba", "2i", 0.3673, 0.8052, 0.4173], ["P", "2i", 0.1381, 0.1213, 0.6463], ["P", "2i", 0.3775, 0.5193, 0.8172], ["Te", "2i", 0.3525, 0.8883, 0.9555], ["O", "2i", 0.0366, 0.7083, 0.3494], ["O", "2i", 0.0687, 0.9352, 0.6745], ["O", "2i", 0.199, 0.5261, 0.94], ["O", "2i", 0.2767, 0.1104, 0.7763], ["O", "2i", 0.2799, 0.149, 0.4942], ["O", "2i", 0.3302, 0.5211, 0.6568], ["O", "2i", 0.3792, 0.0726, 0.0998], ["O", "2i", 0.4476, 0.6544, 0.1439], ["O", "2i", 0.4688, 0.6999, 0.8051]], "relaxed_in": "r²SCAN", "starting_structure": "a calculated one from the Materials Project"}, "ground_state": {"method": "r²SCAN", "program": "dft", "energy_above_hull_meV_per_atom": 0, "magnetic_order": "none"}, "notes_on_the_results": {"notes": ["The bands have a gap of 4.12 eV, against a gap of 4.15 eV without spin–orbit coupling.", "Within 0.3 eV of their bottom, the conduction bands have minima at the zone-boundary point k = (0.5, 0.5, 0) (one valley). Here k is in the reciprocal axes of the conventional cell. Valleys with a barrier of under 15 meV between them count as one. Where two bands cross, the interpolation can make the crossing look like a valley.", "The sums count the calculated bands' states within 1.2 eV of the band edges, with BoltzTraP2's limit on the Fermi function's argument (fd._FD_XMAX) set to 60. For the second set, our script finds the mean squared velocity at each energy in bins of 0.005 meV, on up to eight randomly shifted k-meshes.", "BoltzTraP2 interpolated the bands from 971 k-points that symmetry leaves distinct, and misses further points near the edges by about 1 meV. The crystal's lattice planes lie up to 8.6 Å apart, so each k-point near a band edge was put on a line of 16 across the zone, at right angles to those planes. As a check, the sums were repeated with lines of half as many, and with a Fourier series that is smoother from one line to the next, each time with other random shifts. That changes the given tables of Seebeck coefficients and conductivities by 1% or less, with a coefficient's size taken as at least 86 μV/K and at most 500.", "The values without an axis are for grains of all orientations side by side. In so low a symmetry the axes are the conductivity's principal ones, which are found anew at each doping and temperature. It can conduct under 5% as well along the third as it does at best, so the coefficient there is of little use."]}, "run_times": {"this_property": ["r²SCAN+SOC single point with band energies, 2 runs (28 atoms, 24 k-points): 63 s (bands at 51 k-points) and 2.2 min (bands at 148 k-points) on 16 vCPUs (AMD EPYC).", "r²SCAN+SOC single point with band energies, 5 runs (28 atoms, 24 k-points): from 81 s to 7.0 min (both of those: bands at 163 k-points) on 16 vCPUs (Intel Xeon), summing to 20 min.", "BoltzTraP2, band interpolation and Boltzmann transport, 3 runs (28 atoms, 17 bands): from 23 s to 28 s (both of those: 971 irreducible k-points) on 4 vCPUs (AMD EPYC), summing to 75 s.", "BoltzTraP2, band interpolation and search for valleys (28 atoms, 17 bands, 163 irreducible k-points): 2 s on 4 vCPUs (AMD EPYC).", "Together these used 6.3 vCPU-hours."]}}